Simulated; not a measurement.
{"formula": "La3InS6", "space_group": "Cmc2_1", "property": "infrared spectrum", "method": {"name": "r²SCAN+rVV10, from the harmonic vibrations at Γ and the Born charges, with the response to a field in r²SCAN", "program": "dft", "known_error": "In our tests of r²SCAN on 200 measured infrared and Raman lines of 41 crystals, half of the frequencies were within 1.6% and nine in ten within 7%, soft ones worst, but no intensity was compared with a measurement."}, "notes": ["By symmetry, the optical modes are 13A2, seen in Raman spectra alone; and 16A1 + 12B1 + 16B2, seen in both Raman and infrared spectra.", "Only a few kinds of bond are examined in naming a mode's motion, so it may also stretch others.", "The lines are at their harmonic, transverse frequencies. Stability away from Γ wasn't calculated. Intensities are areas, averaged over directions and for a mole of the formula as it's written. A relative one has the largest as 100, and is null where symmetry forbids the line. Brackets give the direction of the field that is absorbed. Only the main shares of the kinetic energy are given.", "The remaining notes are on the crystal's structure and ground state.", "The gap in r²SCAN+rVV10 is typically 20 to 30% too narrow, by our tests."], "caution": "Some of these results are doubtful; see the notes after them.", "values": {"infrared_active_lines": 44, "strongest_line_cm-1": 188, "its_intensity_km_per_mol": 646, "total_intensity_km_per_mol": 4696, "highest_polar_longitudinal_frequency_cm-1": 349, "lines": [{"frequency_cm-1": 56, "symmetry": "A2", "relative_intensity": null, "raman_active": true, "kinetic_energy": "In 55%, La 28%, S 17%"}, {"frequency_cm-1": 67, "symmetry": "B1 (∥ a)", "relative_intensity": 0, "raman_active": true, "kinetic_energy": "La 80%"}, {"frequency_cm-1": 70, "symmetry": "A1 (∥ c)", "relative_intensity": 0, "raman_active": true, "kinetic_energy": "In 62%, La 20%, S 17%", "motion": "shifts InS₄ groups"}, {"frequency_cm-1": 72, "symmetry": "B1 (∥ a)", "relative_intensity": 0, "raman_active": true, "kinetic_energy": "La 54%, In 33%"}, {"frequency_cm-1": 73, "symmetry": "A1 (∥ c)", "relative_intensity": 0, "raman_active": true, "kinetic_energy": "La 76%, S 18%"}, {"frequency_cm-1": 76, "symmetry": "B2 (∥ b)", "relative_intensity": 0, "raman_active": true, "kinetic_energy": "La 63%, In 19%, S 18%"}, {"frequency_cm-1": 76, "symmetry": "A2", "relative_intensity": null, "raman_active": true, "kinetic_energy": "La 72%, S 17%"}, {"frequency_cm-1": 81, "symmetry": "A2", "relative_intensity": null, "raman_active": true, "kinetic_energy": "La 84%"}, {"frequency_cm-1": 86, "symmetry": "A1 (∥ c)", "relative_intensity": 0, "raman_active": true, "kinetic_energy": "La 86%"}, {"frequency_cm-1": 87, "symmetry": "B2 (∥ b)", "relative_intensity": 1, "raman_active": true, "kinetic_energy": "In 45%, La 38%, S 17%"}, {"frequency_cm-1": 90, "symmetry": "B2 (∥ b)", "relative_intensity": 0, "raman_active": true, "kinetic_energy": "La 49%, In 40%"}, {"frequency_cm-1": 93, "symmetry": "B1 (∥ a)", "relative_intensity": 5, "raman_active": true, "kinetic_energy": "La 61%, In 23%, S 16%"}, {"frequency_cm-1": 100, "symmetry": "A2", "relative_intensity": null, "raman_active": true, "kinetic_energy": "La 88%"}, {"frequency_cm-1": 102, "symmetry": "A1 (∥ c)", "relative_intensity": 5, "raman_active": true, "kinetic_energy": "In 48%, S 26%, La 26%", "motion": "shifts InS₄ groups"}, {"frequency_cm-1": 102, "symmetry": "B2 (∥ b)", "relative_intensity": 1, "raman_active": true, "kinetic_energy": "La 66%, In 24%"}, {"frequency_cm-1": 112, "symmetry": "A2", "relative_intensity": null, "raman_active": true, "kinetic_energy": "La 83%"}, {"frequency_cm-1": 121, "symmetry": "B2 (∥ b)", "relative_intensity": 2, "raman_active": true, "kinetic_energy": "La 87%"}, {"frequency_cm-1": 132, "symmetry": "A1 (∥ c)", "relative_intensity": 0, "raman_active": true, "kinetic_energy": "La 81%"}, {"frequency_cm-1": 147, "symmetry": "B1 (∥ a)", "relative_intensity": 0, "raman_active": true, "kinetic_energy": "La 81%, S 18%"}, {"frequency_cm-1": 148, "symmetry": "A1 (∥ c)", "relative_intensity": 0, "raman_active": true, "kinetic_energy": "La 62%, S 34%"}, {"frequency_cm-1": 161, "symmetry": "A1 (∥ c)", "relative_intensity": 12, "raman_active": true, "kinetic_energy": "S 87%", "motion": "stretches La–S"}, {"frequency_cm-1": 162, "symmetry": "A2", "relative_intensity": null, "raman_active": true, "kinetic_energy": "S 96%", "motion": "turns InS₄ groups"}, {"frequency_cm-1": 165, "symmetry": "B1 (∥ a)", "relative_intensity": 2, "raman_active": true, "kinetic_energy": "S 94%", "motion": "stretches La–S"}, {"frequency_cm-1": 166, "symmetry": "B2 (∥ b)", "relative_intensity": 2, "raman_active": true, "kinetic_energy": "La 86%"}, {"frequency_cm-1": 178, "symmetry": "A2", "relative_intensity": null, "raman_active": true, "kinetic_energy": "S 90%", "motion": "turns InS₄ groups"}, {"frequency_cm-1": 181, "symmetry": "A1 (∥ c)", "relative_intensity": 1, "raman_active": true, "kinetic_energy": "S 66%, La 32%", "motion": "stretches La–S"}, {"frequency_cm-1": 181, "symmetry": "B1 (∥ a)", "relative_intensity": 66, "raman_active": true, "kinetic_energy": "S 89%", "motion": "stretches La–S"}, {"frequency_cm-1": 188, "symmetry": "B2 (∥ b)", "relative_intensity": 100, "raman_active": true, "kinetic_energy": "S 79%, La 20%", "motion": "stretches La–S"}, {"frequency_cm-1": 192, "symmetry": "B1 (∥ a)", "relative_intensity": 1, "raman_active": true, "kinetic_energy": "S 91%", "motion": "stretches La–S"}, {"frequency_cm-1": 196, "symmetry": "B1 (∥ a)", "relative_intensity": 67, "raman_active": true, "kinetic_energy": "S 91%", "motion": "stretches La–S"}, {"frequency_cm-1": 198, "symmetry": "A2", "relative_intensity": null, "raman_active": true, "kinetic_energy": "S 84%, La 15%", "motion": "stretches La–S"}, {"frequency_cm-1": 201, "symmetry": "B1 (∥ a)", "relative_intensity": 29, "raman_active": true, "kinetic_energy": "S 81%, La 19%", "motion": "stretches La–S"}, {"frequency_cm-1": 202, "symmetry": "A1 (∥ c)", "relative_intensity": 91, "raman_active": true, "kinetic_energy": "S 82%", "motion": "stretches La–S"}, {"frequency_cm-1": 203, "symmetry": "B2 (∥ b)", "relative_intensity": 61, "raman_active": true, "kinetic_energy": "S 87%", "motion": "bends InS₄ groups"}, {"frequency_cm-1": 207, "symmetry": "B2 (∥ b)", "relative_intensity": 1, "raman_active": true, "kinetic_energy": "S 93%", "motion": "turns InS₄ groups"}, {"frequency_cm-1": 207, "symmetry": "A1 (∥ c)", "relative_intensity": 33, "raman_active": true, "kinetic_energy": "S 83%, La 16%", "motion": "stretches La–S"}, {"frequency_cm-1": 210, "symmetry": "A2", "relative_intensity": null, "raman_active": true, "kinetic_energy": "S 99%", "motion": "stretches La–S"}, {"frequency_cm-1": 212, "symmetry": "A2", "relative_intensity": null, "raman_active": true, "kinetic_energy": "S 92%", "motion": "stretches La–S"}, {"frequency_cm-1": 212, "symmetry": "A1 (∥ c)", "relative_intensity": 12, "raman_active": true, "kinetic_energy": "S 90%", "motion": "stretches La–S"}, {"frequency_cm-1": 221, "symmetry": "A2", "relative_intensity": null, "raman_active": true, "kinetic_energy": "S 91%", "motion": "bends InS₄ groups"}, {"frequency_cm-1": 223, "symmetry": "B2 (∥ b)", "relative_intensity": 28, "raman_active": true, "kinetic_energy": "S 88%", "motion": "stretches La–S"}, {"frequency_cm-1": 227, "symmetry": "A1 (∥ c)", "relative_intensity": 54, "raman_active": true, "kinetic_energy": "S 88%", "motion": "stretches La–S"}, {"frequency_cm-1": 231, "symmetry": "B1 (∥ a)", "relative_intensity": 32, "raman_active": true, "kinetic_energy": "S 89%", "motion": "stretches La–S"}, {"frequency_cm-1": 234, "symmetry": "B2 (∥ b)", "relative_intensity": 0, "raman_active": true, "kinetic_energy": "S 93%", "motion": "stretches La–S"}, {"frequency_cm-1": 259, "symmetry": "B2 (∥ b)", "relative_intensity": 1, "raman_active": true, "kinetic_energy": "S 93%", "motion": "stretches La–S"}, {"frequency_cm-1": 261, "symmetry": "B1 (∥ a)", "relative_intensity": 2, "raman_active": true, "kinetic_energy": "S 88%", "motion": "stretches La–S"}, {"frequency_cm-1": 285, "symmetry": "A1 (∥ c)", "relative_intensity": 4, "raman_active": true, "kinetic_energy": "S 86%", "motion": "stretches In–S antisymmetrically"}, {"frequency_cm-1": 286, "symmetry": "B2 (∥ b)", "relative_intensity": 24, "raman_active": true, "kinetic_energy": "S 88%", "motion": "stretches In–S antisymmetrically"}, {"frequency_cm-1": 291, "symmetry": "A2", "relative_intensity": null, "raman_active": true, "kinetic_energy": "S 94%", "motion": "stretches La–S"}, {"frequency_cm-1": 297, "symmetry": "A1 (∥ c)", "relative_intensity": 4, "raman_active": true, "kinetic_energy": "S 92%", "motion": "stretches La–S"}, {"frequency_cm-1": 302, "symmetry": "B2 (∥ b)", "relative_intensity": 2, "raman_active": true, "kinetic_energy": "S 92%", "motion": "stretches La–S"}, {"frequency_cm-1": 306, "symmetry": "B1 (∥ a)", "relative_intensity": 39, "raman_active": true, "kinetic_energy": "S 90%", "motion": "stretches In–S antisymmetrically"}, {"frequency_cm-1": 306, "symmetry": "A2", "relative_intensity": null, "raman_active": true, "kinetic_energy": "S 87%", "motion": "stretches In–S antisymmetrically"}, {"frequency_cm-1": 313, "symmetry": "A1 (∥ c)", "relative_intensity": 22, "raman_active": true, "kinetic_energy": "S 96%", "motion": "stretches In–S"}, {"frequency_cm-1": 313, "symmetry": "B2 (∥ b)", "relative_intensity": 2, "raman_active": true, "kinetic_energy": "S 99%", "motion": "stretches In–S"}, {"frequency_cm-1": 327, "symmetry": "A1 (∥ c)", "relative_intensity": 19, "raman_active": true, "kinetic_energy": "S 84%, In 16%", "motion": "stretches In–S antisymmetrically"}, {"frequency_cm-1": 336, "symmetry": "B2 (∥ b)", "relative_intensity": 1, "raman_active": true, "kinetic_energy": "S 87%", "motion": "stretches In–S antisymmetrically"}]}, "structure": {"cell": {"a": 11.186, "b": 13.965, "c": 6.84}, "sites": [["La", "4a", 0, 0.101, 0], ["La", "8b", 0.1869, 0.3995, 0.0746], ["In", "4a", 0, 0.303, 0.6111], ["S", "4a", 0, 0.2808, 0.2578], ["S", "4a", 0, 0.4656, 0.7657], ["S", "8b", 0.161, 0.0244, 0.287], ["S", "8b", 0.1686, 0.234, 0.7979]], "relaxed_in": "r²SCAN+rVV10", "starting_structure": "a calculated one from the Open Quantum Materials Database"}, "ground_state": {"method": "r²SCAN+rVV10", "program": "dft", "energy_above_hull_meV_per_atom": 23, "magnetic_order": "none"}, "notes_on_the_results": {"notes": ["The second strongest line, at 202 cm⁻¹, is 91% as strong as the strongest, so a small error could make them change places.", "The Born charges, as means over directions and each element's atoms, are 4.03 for La, 2.76 for In and −2.48 for S. A line's dipole needn't follow from the mean Born charges, since their principal values run from −3.19 to −1.99 for S.", "The remaining notes are on the crystal's structure and ground state.", "The crystal lies 23 meV per atom above another structure of this formula, a measured one (COD 2107394) in space group P2_12_12."]}, "run_times": {"this_property": ["r²SCAN+rVV10 finite-difference Γ-point phonons with their ground state (20 atoms, 32 k-points): 12 min on 16 vCPUs (Intel Xeon).", "r²SCAN DFPT permittivity and Born charges with their ground state (20 atoms, 32 k-points, further k-points of its own for the field's response): 40 s on 16 vCPUs (Intel Xeon).", "Together these used 3.5 vCPU-hours."]}}